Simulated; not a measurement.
{"material": "amorphous SiO₂/largely crystalline HfO₂ with an oxide layer of 50% Ac and 50% Tl, at 3.6×10¹⁴ cations/cm²", "family": "thinner and thicker dipole layers between amorphous silica and largely crystalline hafnia", "design": {"dopant": "Ac", "codopant": "Tl", "share": 50, "cations": 4}, "added_cations_1e14_per_cm2": {"Ac": 1.81, "Tl": 1.81}, "method": "Learned potentials made this structure. NEP89 quenched the two films, and PET-MAD relaxed them, and then, with every mass set to 25 u, melted the middle of the stack at 5000 K, held it at 3200 K for 4.5 ps, cooled it to 1400 K in 9 ps and then to 100 K, and relaxed it. r²SCAN at 500 eV (PAW, Γ point, dipole correction) then relaxed it for up to 12 steps, towards 0.12 eV/Å. Atoms tagged 0 stayed where the potentials put them, and those tagged 2 moved as one body. The undoped stacks' and crystalline oxides' values were calculated beforehand in the DFT code, with the same PAW files. A threshold shift is the vacuum step of a blank, which is the same stack with a layer of HfO₂, less this stack's. The blank's layer has as many cations as this one. What HSE06 adds to the blank is taken from a blank with eight. No cell was tested for whether bonds still join the silica to the hafnia.", "check_against_measurements": "At this dose the method failed its check. With La, Al and Y, mean shifts from the blank were 0.165 V off, where predicting no shift gives 0.166, though the three came out in the measured order. From the stack with no layer, which wasn't the check's zero, they were 0.05 V off. The measured values were interpolated or scaled from other doses, and the other elements and quantities are unchecked at this one. No measured shift was compared for Ac. No measured shift was compared for Tl.", "limits": "There is no silicon channel, gate metal or fixed charge, and the layer was put at the interface by hand. The potentials have no explicit long-range electrostatics. PET-MAD's energies favour large dipoles more than r²SCAN's do, so it probably exaggerates differences between layers. The slab's free faces can set its gap. The melt's height is fixed by an assumed volume for each oxide, which the added thickness mostly repeats.", "note": "This is one small glass. Its step scatters from glass to glass by 0.6 to 1.2 V, depending on the layer, so only the mean of many is a prediction. A state's shares are as the DFT code divides it among the atoms, and another division would give other shares.", "zero_of_the_shifts": "The blank only adds HfO₂ to HfO₂, which should shift nothing, yet its vacuum step lies 0.21 ± 0.05 V from that of the stack with no layer, for an unknown cause. So the zero of these shifts is unsure by about that much, and those from the blank were mostly more negative than the measured ones.", "threshold_shift_of_all_cells_V": {"mean": -0.551, "standard_error": 0.073, "cells": 127, "mean_from_the_stack_with_no_layer": -0.332}, "r2SCAN": {"vacuum_step_hafnia_less_silica_eV": -0.84, "slab_gap_eV": 3.562, "highest_filled_state_shares": {"O": 0.74, "Si": 0.0, "Hf": 0.03, "Ac": 0.01, "Tl": 0.21}, "lowest_empty_state_shares": {"O": 0.35, "Si": 0.01, "Hf": 0.28, "Ac": 0.05, "Tl": 0.31}, "threshold_shift_V": -0.548, "largest_force_left_eV_per_angstrom": 0.088, "dopants": {"Ac": {"effective_coordination_number": 4.7, "oxygen_bond_angstrom": 2.483, "share_of_its_oxygens_on_Si": 0.5, "share_of_its_oxygens_on_Hf": 0.5}, "Tl": {"effective_coordination_number": 4.38, "oxygen_bond_angstrom": 2.651, "share_of_its_oxygens_on_Si": 0.7, "share_of_its_oxygens_on_Hf": 0.5}}, "Si_O_Si_bridges": 43, "oxygens_on_one_Si": 10, "O_O_bonds": 0}, "structure_from_the_learned_potentials": {"cell_angstrom": [10.5, 10.5, 28.0], "elements": "O O Si O Si O O O O O Si Si O O O O O O O Si O O Si O O O O O Si O O O O Si O Si O Si O O Si O O O Si O O O Si O Si Si Si Si Si O O O O O O O O O Si Si Si Si O Si O Si O O O Hf O O O O O O O Hf Hf O O O O O Hf Hf O O O O O O Hf Hf O O Hf O Hf O O Hf Hf O Hf Hf O O Hf O Hf O O Hf O O O O O O Hf O Hf O O Hf O O O Hf O Hf Hf O O Hf Hf O Ac Ac Tl O O O O Tl", "tags": "11101100100001111100010011001010101110101001101101000000001100000111111121221212111222211121221111211111122112211222122221212222112211121122211211111111", "positions_angstrom": [[2.837, 4.779, 12.378], [10.249, 3.837, 9.212], [2.178, 0.586, 9.497], [2.556, 7.418, 8.715], [3.619, 3.417, 12.839], [0.196, 0.59, 18.876], [2.048, 0.667, 7.888], [3.734, 3.728, 5.954], [1.736, 9.568, 9.816], [0.396, 8.59, 7.67], [4.088, 7.032, 8.365], [5.14, 9.681, 6.835], [4.251, 5.845, 7.277], [0.508, 3.682, 11.654], [7.578, 8.066, 14.759], [7.572, 4.268, 12.572], [0.084, 7.692, 10.084], [0.844, 6.301, 12.087], [7.866, 5.01, 7.565], [4.957, 4.532, 6.639], [5.914, 10.472, 8.037], [8.198, 0.01, 9.37], [1.022, 4.642, 8.528], [4.654, 8.32, 7.575], [6.367, 1.617, 10.386], [6.388, 8.816, 10.169], [7.579, 8.41, 7.866], [7.849, 2.363, 8.305], [10.482, 2.764, 10.412], [9.134, 9.117, 5.793], [1.085, 1.627, 10.119], [1.551, 3.405, 7.616], [7.186, 4.327, 9.93], [1.189, 8.236, 9.018], [9.477, 8.048, 12.694], [10.038, 7.084, 11.486], [6.461, 2.146, 15.449], [7.139, 3.821, 8.385], [4.847, 8.158, 12.239], [9.204, 5.132, 5.422], [1.522, 4.956, 11.475], [6.347, 9.361, 5.76], [3.873, 10.435, 6.162], [1.861, 5.095, 9.853], [8.79, 8.927, 13.951], [7.524, 7.031, 5.679], [6.575, 6.428, 11.512], [3.682, 0.905, 10.079], [2.306, 0.413, 6.304], [5.123, 0.714, 12.425], [7.704, 5.474, 6.017], [7.001, 9.549, 8.86], [0.225, 5.644, 5.81], [2.143, 3.384, 6.074], [7.676, 8.526, 6.24], [5.615, 3.677, 7.856], [6.231, 4.824, 5.61], [2.024, 1.841, 5.571], [4.798, 6.792, 9.777], [9.007, 2.09, 10.748], [0.423, 7.21, 5.354], [0.58, 5.734, 7.404], [1.295, 9.807, 5.639], [1.266, 4.502, 5.245], [0.193, 8.676, 6.079], [5.6, 7.614, 10.945], [7.59, 5.174, 11.252], [7.834, 1.539, 9.707], [9.0, 5.947, 11.037], [7.528, 7.815, 16.398], [4.418, 3.007, 11.482], [4.868, 1.502, 11.057], [9.205, 6.805, 20.92], [3.301, 1.619, 16.119], [7.455, 9.558, 22.694], [5.708, 8.269, 22.314], [3.932, 0.23, 19.035], [2.21, 4.285, 20.73], [3.982, 5.267, 19.087], [3.959, 1.875, 22.752], [7.98, 2.854, 18.317], [7.922, 10.162, 13.424], [8.464, 6.517, 16.621], [9.211, 3.026, 22.318], [0.457, 0.441, 21.22], [5.713, 4.277, 20.733], [0.461, 1.875, 22.747], [5.358, 2.423, 17.899], [5.772, 4.819, 16.984], [7.559, 5.625, 19.086], [9.206, 8.27, 22.312], [9.378, 6.061, 18.289], [3.952, 9.559, 22.688], [7.456, 7.118, 22.74], [3.254, 4.465, 16.732], [8.118, 9.115, 17.144], [2.542, 9.928, 14.232], [8.912, 1.06, 16.759], [7.457, 5.686, 21.214], [6.949, 1.167, 17.239], [7.007, 0.22, 19.031], [2.345, 6.65, 17.333], [5.434, 9.436, 18.567], [10.316, 1.484, 13.773], [2.427, 0.904, 17.8], [3.954, 7.12, 22.74], [3.957, 4.315, 22.686], [2.029, 4.585, 18.355], [10.08, 9.79, 17.108], [0.453, 9.56, 22.684], [3.955, 5.688, 21.214], [1.563, 1.116, 14.525], [9.97, 9.206, 15.085], [7.461, 1.873, 22.755], [3.958, 0.441, 21.226], [0.459, 4.316, 22.681], [4.373, 6.306, 17.436], [5.711, 9.528, 20.735], [2.208, 6.808, 20.916], [5.711, 3.023, 22.32], [2.21, 1.555, 20.932], [2.586, 2.312, 13.352], [5.707, 6.802, 20.924], [10.316, 8.0, 18.163], [2.204, 9.531, 20.73], [9.209, 4.28, 20.73], [2.21, 3.027, 22.316], [5.71, 1.552, 20.939], [4.679, 3.122, 16.026], [1.648, 2.66, 18.435], [9.208, 1.556, 20.934], [7.459, 0.438, 21.227], [0.778, 6.018, 19.198], [10.356, 4.348, 17.641], [5.545, 10.273, 16.761], [2.206, 8.272, 22.309], [3.999, 7.945, 18.715], [6.362, 3.958, 18.71], [0.456, 5.69, 21.208], [7.462, 4.314, 22.688], [9.201, 9.531, 20.733], [10.014, 2.3, 17.943], [1.853, 7.935, 18.785], [0.458, 7.12, 22.736], [4.938, 9.693, 14.048], [8.134, 2.032, 13.493], [1.585, 7.642, 14.57], [5.986, 7.626, 16.986], [1.775, 9.48, 17.483], [0.773, 1.163, 16.459], [4.592, 3.752, 14.086], [5.996, 5.861, 13.96]]}, "structure_after_r2SCAN": {"cell_angstrom": [10.5, 10.5, 28.0], "elements": "O O Si O Si O O O O O Si Si O O O O O O O Si O O Si O O O O O Si O O O O Si O Si O Si O O Si O O O Si O O O Si O Si Si Si Si Si O O O O O O O O O Si Si Si Si O Si O Si O O O Hf O O O O O O O Hf Hf O O O O O Hf Hf O O O O O O Hf Hf O O Hf O Hf O O Hf Hf O Hf Hf O O Hf O Hf O O Hf O O O O O O Hf O Hf O O Hf O O O Hf O Hf Hf O O Hf Hf O Ac Ac Tl O O O O Tl", "tags": "11101100100001111100010011001010101110101001101101000000001100000111111121221212111222211121221111211111122112211222122221212222112211121122211211111111", "positions_angstrom": [[2.888, 4.681, 12.362], [10.267, 3.809, 9.202], [2.197, 0.54, 9.49], [2.556, 7.418, 8.715], [3.598, 3.232, 12.703], [0.369, -0.084, 18.56], [2.048, 0.667, 7.888], [3.734, 3.728, 5.954], [1.666, 9.559, 9.839], [0.396, 8.59, 7.67], [4.088, 7.032, 8.365], [5.14, 9.681, 6.835], [4.251, 5.845, 7.277], [0.554, 3.637, 11.642], [7.652, 7.516, 14.51], [7.472, 4.211, 12.562], [0.088, 7.549, 9.978], [0.88, 6.243, 12.026], [7.866, 5.01, 7.565], [4.957, 4.532, 6.639], [5.914, 10.472, 8.037], [8.228, -0.012, 9.335], [1.022, 4.642, 8.528], [4.654, 8.32, 7.575], [6.417, 1.574, 10.368], [6.381, 8.826, 10.161], [7.579, 8.41, 7.866], [7.849, 2.363, 8.305], [10.53, 2.736, 10.397], [9.134, 9.117, 5.793], [1.168, 1.63, 10.118], [1.551, 3.405, 7.616], [7.147, 4.282, 9.927], [1.189, 8.236, 9.018], [9.396, 7.942, 12.434], [10.046, 6.933, 11.365], [6.45, 1.489, 15.147], [7.139, 3.821, 8.385], [4.817, 8.019, 12.17], [9.204, 5.132, 5.422], [1.576, 4.893, 11.455], [6.347, 9.361, 5.76], [3.873, 10.435, 6.162], [1.9, 5.058, 9.835], [8.728, 8.596, 13.794], [7.524, 7.031, 5.679], [6.688, 6.442, 11.442], [3.741, 0.714, 10.003], [2.306, 0.413, 6.304], [5.197, 0.705, 12.367], [7.704, 5.474, 6.017], [7.001, 9.549, 8.86], [0.225, 5.644, 5.81], [2.143, 3.384, 6.074], [7.676, 8.526, 6.24], [5.615, 3.677, 7.856], [6.231, 4.824, 5.61], [2.024, 1.841, 5.571], [4.852, 6.743, 9.729], [9.054, 2.051, 10.686], [0.423, 7.21, 5.354], [0.58, 5.734, 7.404], [1.295, 9.807, 5.639], [1.266, 4.502, 5.245], [0.193, 8.676, 6.079], [5.639, 7.567, 10.899], [7.601, 5.104, 11.247], [7.871, 1.516, 9.666], [9.072, 5.726, 10.974], [7.65, 7.154, 16.114], [4.282, 2.875, 11.272], [4.883, 1.398, 10.972], [9.358, 6.109, 20.53], [3.46, 0.931, 15.783], [7.608, 8.862, 22.304], [5.861, 7.573, 21.924], [4.074, -0.462, 18.654], [2.362, 3.589, 20.34], [4.167, 4.598, 18.681], [4.112, 1.179, 22.363], [8.039, 2.293, 17.959], [7.768, 9.827, 13.464], [8.581, 5.836, 16.249], [9.364, 2.331, 21.928], [0.61, -0.255, 20.83], [5.866, 3.581, 20.344], [0.614, 1.179, 22.357], [5.411, 1.844, 17.582], [5.847, 4.21, 16.546], [7.692, 5.003, 18.709], [9.359, 7.574, 21.922], [9.516, 5.408, 17.912], [4.105, 8.864, 22.298], [7.609, 6.422, 22.351], [3.297, 3.805, 16.367], [8.243, 8.38, 16.964], [2.411, 9.666, 13.77], [8.991, 0.402, 16.58], [7.61, 4.99, 20.824], [7.023, 0.618, 16.97], [7.142, -0.416, 18.691], [2.434, 5.999, 16.967], [5.616, 8.728, 18.206], [10.227, 1.147, 13.459], [2.551, 0.255, 17.463], [4.107, 6.424, 22.35], [4.11, 3.619, 22.296], [2.132, 3.916, 17.982], [10.154, 9.156, 16.857], [0.605, 8.865, 22.295], [4.108, 4.992, 20.824], [1.461, 0.801, 14.203], [9.985, 8.763, 14.85], [7.614, 1.177, 22.365], [4.11, -0.255, 20.836], [0.612, 3.62, 22.292], [4.443, 5.683, 17.023], [5.864, 8.832, 20.346], [2.36, 6.112, 20.526], [5.864, 2.328, 21.931], [2.363, 0.86, 20.542], [2.533, 2.184, 13.259], [5.86, 6.106, 20.534], [10.457, 7.321, 17.813], [2.357, 8.835, 20.34], [9.362, 3.584, 20.341], [2.363, 2.331, 21.926], [5.863, 0.856, 20.549], [4.738, 2.531, 15.678], [1.776, 2.002, 18.14], [9.36, 0.86, 20.544], [7.611, -0.257, 20.837], [0.912, 5.349, 18.828], [10.487, 3.678, 17.275], [5.705, 9.641, 16.458], [2.359, 7.576, 21.92], [4.103, 7.295, 18.325], [6.41, 3.411, 18.308], [0.609, 4.994, 20.818], [7.614, 3.618, 22.299], [9.354, 8.835, 20.344], [10.118, 1.662, 17.682], [1.979, 7.295, 18.407], [0.61, 6.424, 22.346], [4.935, 9.592, 13.986], [7.979, 1.748, 13.201], [1.792, 7.399, 14.296], [6.118, 6.976, 16.727], [1.876, 8.85, 17.096], [0.846, 0.654, 16.17], [4.73, 3.408, 13.84], [5.697, 5.72, 13.741]]}, "run_times": ["melt and quench of 2 cells with the learned potential PET-MAD, 64 runs (152 atoms): 2,760 to 8,044 s each on 4 vCPUs (AMD EPYC).", "r²SCAN relaxation, 127 runs (152 atoms): 263 to 1,882 s each on 16 vCPUs (AMD EPYC, Intel Xeon).", "HSE06 single point, 4 runs (152 atoms): 665 to 1,235 s each on 16 vCPUs (AMD EPYC, Intel Xeon)."]}